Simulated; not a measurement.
{"formula": "Ni3FeTe4", "space_group": "P-43m", "property": "band gap", "method": {"name": "HSE06, without phonons or spin–orbit coupling", "program": "dft", "known_error": "In our tests HSE06 left no gap in two magnets that are measured to have one of about 1 eV or more."}, "notes": ["The calculation keeps the crystal's symmetry, so it could miss a gap that needs orbitals or charges to order, or atoms to pair.", "The remaining notes are on the crystal's structure and ground state.", "r²SCAN can give a metal moments that are too large, or that the real one lacks, and can choose the wrong order."], "caution": "Some of these results are doubtful; see the notes after them.", "structure": {"cell": {"a": 5.661}, "sites": [["Ni", "3c", 0, 0.5, 0.5], ["Fe", "1b", 0.5, 0.5, 0.5], ["Te", "4e", 0.2399, 0.2399, 0.2399]], "relaxed_in": "r²SCAN", "starting_structure": "a calculated one from the Alexandria database"}, "values": {"band_gap_eV": 0.0}, "ground_state": {"method": "r²SCAN", "program": "dft", "energy_above_hull_meV_per_atom": 66, "band_gap_eV": 0.0, "band_gap_with_spin_orbit_eV": 0.0, "magnetic_order": "antiferromagnetic"}, "notes_on_the_results": {"notes": ["HSE06's state is the lower of two that were found with the d or f orbitals filled differently, by 53 meV per atom.", "The moments change markedly in HSE06: one on Ni is 0.92 μB, against 0.00 μB in r²SCAN.", "The remaining notes are on the crystal's structure and ground state.", "In its magnetic order, a distortion strains the crystal by up to 1.7%, which is averaged out in the structure that is given."]}, "run_times": {"this_property": ["HSE06 single point with band energies, 2 runs (16 atoms, 54 k-points, bands at 11 k-points, spin-polarised): 3.0 to 5.6 min each on 32 vCPUs.", "PBEsol+U single point (16 atoms, 8 k-points, spin-polarised): 19 s on 4 vCPUs (AMD EPYC).", "PBEsol+U search for the lowest filling of the orbitals (16 atoms, 8 k-points, spin-polarised, light settings): 7.3 min on 4 vCPUs (AMD EPYC).", "PBEsol+U single point, 3 runs (16 atoms, 8 k-points, spin-polarised): 16 to 19 s each on 4 vCPUs (AMD EPYC), summing to 53 s.", "Together these used 5.2 vCPU-hours."]}}